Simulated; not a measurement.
{"formula": "Ag5Hg4P8Cl5", "space_group": "C2/m", "property": "band gap", "method": {"name": "HSE06, without phonons or spin–orbit coupling, but for the values that name the coupling", "program": "dft", "known_error": "In our tests on 80 compounds of Cu or Ag, HSE06 missed the measured gap by 0.35 eV on average, and was usually too narrow."}, "notes": ["HSE06's band edges were sought on its k-mesh, at points where the ground state's bands lie at or near their edges, and where its own levels pointed to a narrower gap. So a place that symmetry doesn't fix is usually taken from those bands, and is only rough.", "The change that spin–orbit coupling makes to the gap is from HSE06 made self-consistent with it.", "Coordinates of k are in the reciprocal axes of the conventional cell."], "structure": {"cell": {"a": 14.527, "b": 11.011, "c": 6.302, "beta": 104.12}, "sites": [["Ag", "2a", 0, 0, 0], ["Ag", "4g", 0, 0.3553, 0], ["Ag", "4i", 0.2938, 0, 0.0547], ["Hg", "8j", 0.1542, 0.1716, 0.5321], ["P", "4i", 0.2595, 0, 0.6583], ["P", "4i", 0.3577, 0, 0.445], ["P", "8j", 0.0526, 0.3477, 0.4006], ["Cl", "2c", 0, 0, 0.5], ["Cl", "8j", 0.1395, 0.1656, 0.0239]], "relaxed_in": "r²SCAN", "starting_structure": "a calculated one from the Materials Project"}, "values": {"band_gap_eV": 1.96, "gap_type": "indirect", "valence_top_at": "zone-boundary point k = (0.5, 0.5, 0)", "conduction_bottom_at": "near k = (0.71, 0, −0.35)", "least_direct_gap_eV": 2.25, "least_direct_gap_at": "zone-boundary point k = (1, 0, −0.5)", "band_gap_with_spin_orbit_eV": 1.96, "least_direct_gap_with_spin_orbit_eV": 2.23}, "ground_state": {"method": "r²SCAN", "program": "dft", "energy_above_hull_meV_per_atom": 0, "band_gap_eV": 1.38, "band_gap_with_spin_orbit_eV": 1.37, "magnetic_order": "none"}, "run_times": {"this_property": ["HSE06 single point with band energies (22 atoms, 36 k-points, bands at 8 k-points): 67 s on 32 vCPUs (AMD EPYC).", "HSE06 single point with band energies (22 atoms, 9 k-points, bands at 3 k-points): 39 s on 16 vCPUs (AMD EPYC).", "HSE06+SOC single point with band energies (22 atoms, 9 k-points, bands at 3 k-points): 3.0 min on 32 vCPUs (AMD EPYC).", "Together these used 2.4 vCPU-hours."]}}